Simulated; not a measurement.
{"material": "Al(111) on NaCl(110) (rock salt structure)", "family": "metal films on oxides and halides", "design": {"metal": "Al(111)", "substrate": "NaCl(110)"}, "interface": "Al(111) on NaCl(110) (rock salt structure)", "metal_structure": "fcc", "model": "A clean film on a clean face, at 0 K. It is strained to a common cell with at least six of its atoms to a layer, and never to a smaller one or a multiple of that, even where the two lattices match, so it usually meets the face at many different sites. The work of adhesion is the work to part them, or twice the metal's surface energy if that is less. The contact angle follows from it by the Young–Dupré equation.", "method": "r²SCAN+rVV10 with PAW at 450 eV, in the DFT code. The learned potential PET-MAD searched for the face's reconstruction and the film's placing, and DFT relaxed the lowest that it found, with the ceramic's lower half held and the film's outer layers rigid. There is no dipole correction. Each material's crystal and surface energy, and an insulator's band edges, were calculated once beforehand, and aren't among this design's timed runs.", "check_against_measurements": {"summary": "The work of adhesion was compared with published wetting, mostly read at second hand (Harding 1970, Ogino 1973, Li 1992, Gladkikh 2015, and others). Nearly all is of liquid drops, whose works were divided by 0.78, the median ratio of the liquids' measured tensions to the calculated surface energies. On 46 pairs, changes were 0.73 J/m² off, against 0.84 for predicting none, but changes of substrate alone were no better than predicting none, and Fe, Co and Ni on silica came out about 1 J/m² too low. So the least change is supported only for a change of metal. A single contact angle, fitted to all pairs, does better, at 0.60. Pairs that reacted in the laboratory were left out, though some are allowed here, such as Ti on MgO. The angle was not scored, and the height and the barrier are unchecked. Three pairs that were found later, on Y₂O₃ and BaTiO₃, were missed by 0.4 to 0.6 J/m², and leave those figures nearly as they are. Only 16 of the listed crystals were compared, so the rest are unchecked, as are films of Sb, Bi and compounds.", "properties": {"work of adhesion": {"bar": "missed, with an error in a change of 0.73 J/m² where at most 0.45 was allowed, and 73% of signs right where 80% were needed", "least_change_taken_as_resolved": "0.8 J/m²"}}, "failed": {"a work of adhesion's change between two substrates": "an error in a change of 0.68 J/m², against a bar of 0.45 and 0.60 for predicting no change"}}, "work_of_adhesion_J_per_m2": 0.32, "work_to_part_J_per_m2": 0.32, "work_to_part_before_sides_relax_J_per_m2": 0.37, "work_to_part_by_PET_MAD_J_per_m2": 0.21, "given_back_as_sides_relax_J_per_m2": {"film": 0.03, "ceramic": 0.02}, "contact_angle_degrees": 133, "metal_surface_energy_J_per_m2": 1.03, "ceramic_surface_energy_mean_of_both_faces_J_per_m2": 0.47, "first_layer_above_highest_ceramic_atom_angstrom": 2.9, "first_layer_to_nearest_ceramic_atom": {"Al–Na": {"least_angstrom": 3.21, "mean_angstrom": 3.64, "film_atoms": 16, "film_atoms_near_the_least": 7, "near_means_within_angstrom": 0.35}, "Al–Cl": {"least_angstrom": 2.66, "mean_angstrom": 3.59, "film_atoms": 16, "film_atoms_near_the_least": 3, "near_means_within_angstrom": 0.35}}, "in_the_top_angstrom_of_a_cell_of_the_bare_face": "1 Cl and 1 Na", "area_angstrom2": 109.6, "film_principal_strains": [0.0071, -0.0132], "angle_as_laid_between_film_shortest_in_plane_bond_and_face_shortest_repeat_degrees": 29.5, "k_mesh": [5, 2, 1], "electron_barrier_with_HSE06_edges_eV": 2.42, "ceramic_HSE06_gap_on_its_mesh_eV": 6.65, "barrier_range_over_the_middle_atoms_eV": 0.27, "barrier_definition": "The bulk's HSE06 conduction edge, lined up on the electrostatic potential at the slab's middle atoms, less the slab's r²SCAN+rVV10 Fermi level. The range is the span of those atoms' line-ups. That span is between single sites of a thin, relaxed slab, and isn't the mean's error. In 173 test designs the innermost atoms alone moved the mean by at most about 0.25 eV.", "bulk_HSE06_and_r2SCAN_edges_seconds_on_16_CPUs": 3, "structure_relaxed_by_PET_MAD": {"cell_angstrom": [[0.0, 5.567, 0.0], [-19.683, 0.0, 0.0], [0.0, 0.0, 28.929]], "elements": ["Na", "Na", "Na", "Na", "Na", "Cl", "Cl", "Cl", "Cl", "Cl", "Na", "Na", "Na", "Na", "Na", "Cl", "Cl", "Cl", "Cl", "Cl", "Na", "Na", "Na", "Na", "Na", "Cl", "Cl", "Cl", "Cl", "Cl", "Na", "Na", "Na", "Na", "Na", "Cl", "Cl", "Cl", "Cl", "Cl", "Na", "Na", "Na", "Na", "Na", "Cl", "Cl", "Cl", "Cl", "Cl", "Al", "Al", "Al", "Al", "Al", "Al", "Al", "Al", "Al", "Al", "Al", "Al", "Al", "Al", "Al", "Al", "Al", "Al", "Al", "Al", "Al", "Al", "Al", "Al", "Al", "Al", "Al", "Al", "Al", "Al", "Al", "Al", "Al", "Al", "Al", "Al", "Al", "Al", "Al", "Al", "Al", "Al", "Al", "Al", "Al", "Al", "Al", "Al", "Al", "Al", "Al", "Al", "Al", "Al", "Al", "Al", "Al", "Al", "Al", "Al", "Al", "Al", "Al", "Al"], "positions_angstrom": [[-13.784, 2.788, 5.679], [-9.847, 2.788, 5.679], [-5.91, 2.788, 5.679], [-1.974, 2.788, 5.679], [-17.72, 2.788, 5.679], [-13.771, 5.567, 5.5], [-9.835, 5.567, 5.5], [-5.898, 5.567, 5.5], [-1.961, 5.567, 5.5], [-17.708, 5.567, 5.5], [-15.737, 0.002, 7.423], [-11.8, 0.002, 7.423], [-7.864, 0.002, 7.423], [-3.927, 0.002, 7.423], [-19.673, 0.002, 7.423], [-15.747, 2.784, 7.505], [-11.81, 2.784, 7.505], [-7.873, 2.784, 7.505], [-3.937, 2.784, 7.505], [-0.0, 2.784, 7.505], [-13.778, 2.784, 9.481], [-9.842, 2.784, 9.481], [-5.905, 2.784, 9.481], [-1.968, 2.784, 9.481], [-17.715, 2.784, 9.481], [-13.778, 0.0, 9.481], [-9.842, 0.0, 9.481], [-5.905, 0.0, 9.481], [-1.968, 0.0, 9.481], [-17.715, 0.0, 9.481], [-15.792, -0.093, 11.436], [-11.767, -0.1, 11.437], [-7.93, 0.044, 11.43], [-3.938, 0.128, 11.455], [0.056, 0.051, 11.431], [-15.728, 2.692, 11.5], [-11.83, 2.684, 11.499], [-7.85, 2.827, 11.48], [-3.939, 2.911, 11.561], [-0.024, 2.833, 11.48], [-13.778, 2.495, 13.385], [-9.838, 2.724, 13.391], [-5.947, 2.997, 13.417], [-1.929, 2.993, 13.412], [-17.72, 2.748, 13.392], [-13.775, 5.252, 13.562], [-9.84, 5.506, 13.35], [-6.016, 5.806, 13.551], [-1.856, 5.802, 13.545], [-17.716, 5.529, 13.352], [-1.497, 6.095, 16.032], [-18.724, 4.782, 16.462], [-6.358, 6.106, 16.041], [-3.933, 4.739, 16.578], [-1.487, 8.89, 16.559], [-18.713, 7.554, 16.522], [-11.328, 6.241, 16.522], [-8.816, 4.794, 16.458], [-6.377, 8.9, 16.567], [-3.923, 7.504, 16.534], [-16.21, 6.23, 16.521], [-13.765, 4.913, 16.001], [-11.318, 9.036, 16.514], [-8.823, 7.568, 16.513], [-16.221, 9.024, 16.504], [-13.774, 7.682, 16.571], [-2.288, 7.538, 18.821], [-19.537, 6.168, 18.806], [-7.21, 7.544, 18.808], [-4.777, 6.164, 18.816], [-2.28, 4.792, 18.816], [-19.514, 8.958, 18.802], [-12.13, 7.607, 18.814], [-9.67, 6.186, 18.81], [-7.21, 4.799, 18.802], [-4.755, 8.941, 18.834], [-17.057, 7.586, 18.827], [-14.583, 6.187, 18.81], [-12.156, 4.819, 18.816], [-9.67, 8.979, 18.82], [-17.06, 4.805, 18.811], [-14.597, 9.01, 18.818], [-3.129, 8.971, 21.126], [-0.668, 7.579, 21.126], [-8.049, 8.971, 21.126], [-5.589, 7.579, 21.126], [-3.129, 6.187, 21.126], [-0.668, 4.796, 21.126], [-12.97, 8.971, 21.126], [-10.51, 7.579, 21.126], [-8.049, 6.187, 21.126], [-5.589, 4.796, 21.126], [-17.891, 8.971, 21.126], [-15.43, 7.579, 21.126], [-12.97, 6.187, 21.126], [-10.51, 4.796, 21.126], [-17.891, 6.187, 21.126], [-15.43, 4.796, 21.126], [-1.488, 6.187, 23.429], [-18.711, 4.796, 23.429], [-6.409, 6.187, 23.429], [-3.949, 4.796, 23.429], [-1.488, 8.971, 23.429], [-18.711, 7.579, 23.429], [-11.33, 6.187, 23.429], [-8.87, 4.796, 23.429], [-6.409, 8.971, 23.429], [-3.949, 7.579, 23.429], [-16.251, 6.187, 23.429], [-13.79, 4.796, 23.429], [-11.33, 8.971, 23.429], [-8.87, 7.579, 23.429], [-16.251, 8.971, 23.429], [-13.79, 7.579, 23.429]]}, "structure_relaxed_by_DFT": {"cell_angstrom": [[0.0, 5.567, 0.0], [-19.683, 0.0, 0.0], [0.0, 0.0, 28.929]], "elements": ["Na", "Na", "Na", "Na", "Na", "Cl", "Cl", "Cl", "Cl", "Cl", "Na", "Na", "Na", "Na", "Na", "Cl", "Cl", "Cl", "Cl", "Cl", "Na", "Na", "Na", "Na", "Na", "Cl", "Cl", "Cl", "Cl", "Cl", "Na", "Na", "Na", "Na", "Na", "Cl", "Cl", "Cl", "Cl", "Cl", "Na", "Na", "Na", "Na", "Na", "Cl", "Cl", "Cl", "Cl", "Cl", "Al", "Al", "Al", "Al", "Al", "Al", "Al", "Al", "Al", "Al", "Al", "Al", "Al", "Al", "Al", "Al", "Al", "Al", "Al", "Al", "Al", "Al", "Al", "Al", "Al", "Al", "Al", "Al", "Al", "Al", "Al", "Al", "Al", "Al", "Al", "Al", "Al", "Al", "Al", "Al", "Al", "Al", "Al", "Al", "Al", "Al", "Al", "Al", "Al", "Al", "Al", "Al", "Al", "Al", "Al", "Al", "Al", "Al", "Al", "Al", "Al", "Al", "Al", "Al"], "positions_angstrom": [[-13.784, 2.788, 5.679], [-9.847, 2.788, 5.679], [-5.91, 2.788, 5.679], [-1.974, 2.788, 5.679], [-17.72, 2.788, 5.679], [-13.771, 5.567, 5.5], [-9.835, 5.567, 5.5], [-5.898, 5.567, 5.5], [-1.961, 5.567, 5.5], [-17.708, 5.567, 5.5], [-15.737, 0.002, 7.423], [-11.8, 0.002, 7.423], [-7.864, 0.002, 7.423], [-3.927, 0.002, 7.423], [-19.673, 0.002, 7.423], [-15.747, 2.784, 7.505], [-11.81, 2.784, 7.505], [-7.873, 2.784, 7.505], [-3.937, 2.784, 7.505], [-0.0, 2.784, 7.505], [-13.778, 2.784, 9.481], [-9.842, 2.784, 9.481], [-5.905, 2.784, 9.481], [-1.968, 2.784, 9.481], [-17.715, 2.784, 9.481], [-13.778, 0.0, 9.481], [-9.842, 0.0, 9.481], [-5.905, 0.0, 9.481], [-1.968, 0.0, 9.481], [-17.715, 0.0, 9.481], [-15.746, -0.081, 11.467], [-11.81, -0.081, 11.467], [-7.88, 0.043, 11.462], [-3.937, 0.104, 11.543], [0.009, 0.043, 11.462], [-15.721, 2.706, 11.455], [-11.837, 2.706, 11.456], [-7.86, 2.826, 11.444], [-3.938, 2.885, 11.494], [-0.014, 2.825, 11.446], [-13.78, 2.552, 13.354], [-9.846, 2.761, 13.342], [-5.926, 2.939, 13.364], [-1.951, 2.941, 13.364], [-17.712, 2.764, 13.343], [-13.781, 5.305, 13.528], [-9.847, 5.539, 13.301], [-5.974, 5.744, 13.477], [-1.899, 5.745, 13.478], [-17.706, 5.54, 13.303], [-1.488, 6.126, 16.236], [-18.699, 4.779, 16.447], [-6.381, 6.132, 16.241], [-3.935, 4.749, 16.5], [-1.458, 8.92, 16.523], [-18.696, 7.559, 16.483], [-11.311, 6.217, 16.475], [-8.847, 4.788, 16.445], [-6.382, 8.921, 16.528], [-3.93, 7.539, 16.455], [-16.237, 6.204, 16.476], [-13.774, 4.876, 16.153], [-11.31, 9.001, 16.455], [-8.839, 7.563, 16.48], [-16.224, 8.993, 16.453], [-13.759, 7.644, 16.53], [-2.297, 7.54, 18.777], [-19.546, 6.169, 18.783], [-7.214, 7.545, 18.783], [-4.786, 6.166, 18.782], [-2.296, 4.793, 18.787], [-19.514, 8.958, 18.795], [-12.133, 7.591, 18.796], [-9.686, 6.177, 18.8], [-7.219, 4.794, 18.787], [-4.749, 8.945, 18.8], [-17.056, 7.578, 18.793], [-14.596, 6.177, 18.783], [-12.17, 4.806, 18.777], [-9.676, 8.97, 18.788], [-17.069, 4.796, 18.797], [-14.598, 8.999, 18.779], [-3.126, 8.964, 21.083], [-0.666, 7.572, 21.083], [-8.047, 8.964, 21.083], [-5.587, 7.572, 21.083], [-3.126, 6.18, 21.083], [-0.666, 4.788, 21.083], [-12.968, 8.964, 21.083], [-10.508, 7.572, 21.083], [-8.047, 6.18, 21.083], [-5.587, 4.788, 21.083], [-17.889, 8.964, 21.083], [-15.428, 7.572, 21.083], [-12.968, 6.18, 21.083], [-10.508, 4.788, 21.083], [-17.889, 6.18, 21.083], [-15.428, 4.788, 21.083], [-1.486, 6.18, 23.386], [-18.709, 4.788, 23.386], [-6.407, 6.18, 23.386], [-3.946, 4.788, 23.386], [-1.486, 8.964, 23.386], [-18.709, 7.572, 23.386], [-11.328, 6.18, 23.386], [-8.867, 4.788, 23.386], [-6.407, 8.964, 23.386], [-3.946, 7.572, 23.386], [-16.248, 6.18, 23.386], [-13.788, 4.788, 23.386], [-11.328, 8.964, 23.386], [-8.867, 7.572, 23.386], [-16.248, 8.964, 23.386], [-13.788, 7.572, 23.386]]}, "run_times": ["search of a film's placings with PET-MAD (114 atoms): 64 s on 16 vCPUs (AMD EPYC).", "r²SCAN+rVV10 relaxation of a slab, 5 runs (50 to 114 atoms): 32 to 250 s each on 16 vCPUs (AMD EPYC, Intel Xeon).", "r²SCAN+rVV10 levels of a slab (114 atoms): 106 s on 16 vCPUs (Intel Xeon)."]}